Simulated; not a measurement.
{"formula": "SrIrCuAl5", "space_group": "Imm2", "property": "optical response and colour of a metal", "method": {"name": "r²SCAN", "program": "dft", "known_error": "In our tests on 21 metals, its reflectance near 633 nm missed the measured one by 4 percentage points in the median, but by 19 to 28 in copper, TiN and AuAl₂, and in an earlier test by 38 in VN."}, "notes": ["The spectrum is that of independent particles, without local fields or spin–orbit coupling. The free electrons' damping isn't calculated, but taken as 0.1 eV. The transitions between bands are smeared by 0.1 eV, and their lifetimes, which would smooth peaks and dips, are left out.", "A reflectance is a flat surface's at normal incidence, and the colour is that of its mirror reflection in daylight. They and ε are means over polarisations. The film is free-standing and has that mean ε, and the sunlight is AM1.5G. The sphere is far smaller than the wavelength, and a value for a range is a mean over photon energy.", "The lowest plasmon is taken as the first energy at which ε₁ rises through zero with an ε₂ under 2, or under 5 if that zero is sharp. The strongest peak of energy loss can lie far higher. Over 8 eV ε₁ often grazes zero, so the plasmon can be many eV wide, and another zero could have counted. Its energy hasn't been tested against measurement."], "values": {"unscreened_plasma_energy_of_free_electrons_eV": 4.5, "least_unscreened_plasma_energy_over_polarisations_eV": 3.95, "polarisation_of_plasmon_and_onset": "along a", "lowest_plasmon_eV": 14.91, "interband_onset_eV": null, "reflectance_percent": {"450 nm": 56, "550 nm": 58, "633 nm": 61, "650 nm": 61}, "permittivity_at_633_nm": {"ε1": -5.7, "ε2": 21}, "interband_ε2": {"0.5 eV": 54, "0.75 eV": 41, "1 eV": 35, "1.25 eV": 37, "1.5 eV": 27, "2 eV": 21, "3 eV": 12, "5 eV": 6.5}, "plasmonic_quality_−ε1/ε2_at_633_nm": 0.27, "colour_CIELAB": {"L*": 81, "a*": 3, "b*": 3, "C*": 4}, "sunlight_absorbed_by_an_opaque_piece_percent": 38, "daylight_through_a_10_nm_film_percent": 24, "width_of_hyperbolic_range_eV": 0.0, "absorption_of_a_small_sphere_in_water_um2_per_um3": {"400 to 700 nm": 17, "700 to 1350 nm": 4.6}, "mean_interband_ε2_from_800_to_2500_nm": 38}, "structure": {"cell": {"a": 4.056, "b": 7.252, "c": 9.987}, "sites": [["Sr", "2a", 0, 0, 0], ["Ir", "2b", 0, 0.5, 0.2292], ["Cu", "2b", 0, 0.5, 0.7558], ["Al", "2b", 0, 0.5, 0.9903], ["Al", "4d", 0, 0.1873, 0.6581], ["Al", "4d", 0, 0.1885, 0.3392]], "relaxed_in": "r²SCAN", "starting_structure": "a calculated one from the Open Quantum Materials Database"}, "ground_state": {"method": "r²SCAN", "program": "dft", "energy_above_hull_meV_per_atom": 15, "magnetic_order": "none"}, "notes_on_the_results": {"notes": ["The free electrons' plasma energy is 4.50 eV (5.4 along a, 3.9 along b and 4.0 along c). The plasmon is given for light polarised along a, where the crystal conducts best. That polarisation's ε₁ first rises through zero at 1.94 eV, but with an ε₂ of 21 that is too damped to count as a plasmon. The lowest zero that is sharp, or has little loss, is the plasmon at 14.91 eV.", "Up to 8 eV, the mean ε₂ of the transitions between bands has a local peak of 54 at 0.5 eV. For light polarised along a, the ε₂ of the transitions between bands is already over 1 at 0.3 eV, the lowest energy that is looked at, so no onset is given. A clear window, in which it stays under 1 just above the plasmon, is looked for only where the plasmon lies under 5 eV.", "At 633 nm, by axis, ε is 0.17 + 21i along a, −11 + 20i along b and −6.3 + 23i along c. Depending on the polarisation, it reflects 55% along a, 66% along b and 61% along c, a contrast of 11 points.", "The absorption of a small sphere of it in water has no strong, clear peak between 0.5 and 5 eV, but rises to 82 μm² per μm³ by 5 eV. The sphere's plasmon needs ε₁ near −3.5 and a small ε₂.", "From 0.90 eV to 1.66 eV, ε₁ is negative for one polarisation and positive for another. But to count as hyperbolic it has to be larger in size than ε₂ in both, and no such range is 0.05 eV wide. Within that stretch it comes nearest at 1.01 eV, where ε is −6.2 + 43i along a, −10 + 40i along b and 7.2 + 27i along c."]}, "run_times": {"this_property": ["r²SCAN single point with independent-particle optics (8 atoms, 432 k-points, 216-point k-mesh for the optics, 86 bands, k·p interpolation between the k-points): 91 s on 4 vCPUs (AMD EPYC)."]}}